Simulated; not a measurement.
{"formula": "CeYBiO2", "space_group": "I4mm", "property": "relaxed structure and formation energy", "method": {"name": "r²SCAN", "program": "dft", "known_error": "On oxides and halides in our tests, it missed measured formation enthalpies by 0.07 eV per atom and volumes by 1% on average. Its competing phases and elements may have used any of our builds. Put on one zero, their energies agreed within 0.13 meV per atom in nine of ten, but about one magnetic run in fifty ended in another state."}, "notes": ["A learned potential took the relaxation's first steps, and DFT finished it. No distortion of lower symmetry was looked for, except any that an order of spins or orbitals brings, so the crystal may be unstable against one.", "The values with spin–orbit coupling rest on a further run, with no atom moved and the spins started along c. All the others leave it out.", "The hull is built from a list of measured and predicted phases of these elements, in the same method. Most of those were relaxed by a learned potential and then loosely by DFT, which in a few left the potential's cell as it was.", "In our tests the cohesive energies of 22 transition metals missed by 0.4 eV per atom on average, and a compound carries its elements' errors in proportion.", "Without spin–orbit coupling, which lowers free atoms of Tl, Pb, Bi and Po, the cohesive energy is too high.", "The states at the Fermi level are averaged over about 0.1 eV.", "The formation energy is relative to fcc Ce, hcp Y (ferromagnetic in r²SCAN, unlike the real metal; the moments lower that metal by about 40 meV per Y atom), rhombohedral Bi and O₂ molecules.", "Our list of phases has no other structure of this formula, so none was compared.", "r²SCAN leaves the 4f electron of trivalent Ce at the Fermi level, which can make an insulator a metal. A partly filled 4f shell has several states in r²SCAN, and a calculation can end in one that is up to 0.1 eV per atom above the lowest.", "Without a U, r²SCAN can turn an insulating oxide or halide with moments into a metal.", "r²SCAN can give a metal moments that are too large, or that the real one lacks, and can choose the wrong order.", "The moment on Ce is the spin alone, without the orbital moment, which opposes the spin and is usually larger."], "caution": "Some of these results are doubtful; see the notes after them.", "values": {"formation_energy_eV_per_atom": -2.896, "energy_above_hull_meV_per_atom": 9, "cohesive_energy_eV_per_atom": 6.11, "band_gap_eV": 0.0, "states_at_fermi_level_per_eV_per_atom": 0.5, "unenhanced_sommerfeld_coefficient_mJ_per_K2_per_mol_of_atoms": 1.17, "density_g_per_cm3": 7.46, "volume_Å3_per_atom": 20.93, "magnetic_order": "ferromagnetic", "kind_of_order_is_decided_in_this_method": false, "net_moment_μB_per_formula_unit": 0.77, "formation_energy_with_spin_orbit_eV_per_atom": -2.897, "band_gap_with_spin_orbit_eV": 0.0, "states_at_fermi_level_with_spin_orbit_per_eV_per_atom": 0.49, "dimensions_of_bonding": 3, "is_polar": true, "nearest_neighbours_Å": {"Y–O": 2.26, "Ce–O": 2.31, "Y–Bi": 3.54}, "neighbours": {"Ce": "4 O at 2.31 Å, 4 Bi at 3.58 Å, 4 Y at 3.61 Å and 4 Ce at 3.96 Å", "Y": "4 O at 2.26 Å, 4 Bi at 3.54 Å and 4 Ce at 3.61 Å", "Bi": "4 Y at 3.54 Å and 4 Ce at 3.58 Å", "O": "2 Y at 2.26 Å and 2 Ce at 2.31 Å"}, "shortest_distances_of_other_pairs_Å": {"Y–Y": 3.96, "Bi–Bi": 3.96}, "lowest_mixture_of_other_formulas": [{"formula": "Ce2BiO2", "space_group": "I4/mmm", "share_of_atoms": 0.5, "formation_energy_eV_per_atom": -2.866, "structure_is_from": "the Materials Project"}, {"formula": "Y2BiO2", "space_group": "I4/mmm", "share_of_atoms": 0.5, "formation_energy_eV_per_atom": -2.944, "structure_is_from": "the Materials Project"}], "energy_above_that_mixture_meV_per_atom": 9}, "structure": {"cell": {"a": 3.956, "c": 13.376}, "sites": [["Ce", "2a", 0, 0, 0], ["Y", "2a", 0, 0, 0.3289], ["Bi", "2a", 0, 0, 0.6666], ["O", "4b", 0, 0.5, 0.4105]], "relaxed_in": "r²SCAN", "before_relaxation": {"source": "a calculated one from the Alexandria database", "space_group": "I4mm", "cell": {"a": 3.972, "c": 13.197}, "sites": [["Ce", "2a", 0, 0, 0], ["Y", "2a", 0, 0, 0.3256], ["Bi", "2a", 0, 0, 0.6639], ["O", "4b", 0, 0.5, 0.4111]]}}, "notes_on_the_results": {"notes": ["Through its 4 O, Ce shares edges with 4 Y, and corners with 4 Ce (Ce–O–Ce 118°). Through its 4 O, Y shares edges with 4 Ce, and corners with 4 Y (Y–O–Y 122°). That count leaves out Bi.", "The magnetic order is undecided, since the lowest states are too close to rank with confidence."]}, "run_times": {"relaxation_and_ground_state": ["The learned potential PET-MAD, first guess at the structure, which DFT may not use (5 atoms): 13 s on 4 vCPUs (AMD EPYC).", "r²SCAN single point, 15 runs: from 9 s (5 atoms, 400 k-points, light settings) to 40 s (5 atoms, 1,024 k-points, spin-polarised) on 4 vCPUs (Intel Xeon), summing to 6.1 min.", "r²SCAN single point, 3 runs (spin-polarised): from 11 s (20 atoms, 98 k-points, light settings) to 27 s (10 atoms, 512 k-points) on 16 vCPUs, summing to 64 s.", "r²SCAN relaxation (5 atoms, 400 k-points, spin-polarised, 7 steps): 47 s on 4 vCPUs (Intel Xeon).", "r²SCAN single point with band energies (5 atoms, 1,024 k-points, bands at 184 k-points, spin-polarised): 18 s on 16 vCPUs (Intel Xeon).", "r²SCAN single point with density of states (5 atoms, 243 k-points, 1,944-point k-mesh for the density of states, spin-polarised): 41 s on 4 vCPUs (Intel Xeon).", "r²SCAN+SOC single point with density of states (5 atoms, 243 k-points, 1,944-point k-mesh for the density of states): 1.7 min on 16 vCPUs (Intel Xeon).", "Together these used 80 vCPU-minutes."]}}